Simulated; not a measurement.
{"formula": "Rb3AmV2O8", "space_group": "P-3m1", "property": "magnetic ordering temperature, exchange couplings and magnons", "method": {"name": "r²SCAN fit to collinear orders' energies, with a classical Monte Carlo", "program": "The DFT code and UppASD 6.0.2", "known_error": "Our tests had too few crystals with such spins to give its error."}, "notes": ["These values belong to the calculated collinear order, which may well not be the real one, and another order would have others.", "The couplings are from the energies of collinear orders, with the relaxed crystal held. 6 runs were made, in cells of up to 28 atoms. The k-meshes have 45 to 50 points.", "The Curie–Weiss temperature is much rougher than an ordering temperature, and can have the wrong sign where couplings compete.", "With the same couplings, quantum spins S would have mean-field and Curie–Weiss temperatures (S + 1)/S times as large as these classical ones.", "The remaining notes are on the crystal's structure and ground state.", "Nearly all the compounds of Am from which the hull is built are copies of like elements' compounds, so a missing competing phase is likelier than usual.", "A partly filled 5f shell has several states in r²SCAN, and a calculation can end in one that is up to 0.1 eV per atom above the lowest, with another gap and another ranking of the magnetic orders. In our tests against measurement, r²SCAN bound trivalent americium too weakly, by about 0.8 eV for each Am atom, and tetravalent by 0.4. So it can make americium divalent where it really isn't.", "The ground state's moments on americium are the spins alone, without the orbital moments that spin–orbit coupling brings. In trivalent americium, the usual kind, the orbital moment cancels the spin, so americium may really have no moment.", "r²SCAN puts the filled 5f levels of americium too high and the empty ones too low, so the real gap may be much wider than r²SCAN's, as it was by 1.5 to 2 eV in our tests of three dioxides.", "The ground state's two gaps alone don't show whether spin–orbit coupling has inverted the bands.", "With spin–orbit coupling a gap in r²SCAN is usually too narrow, unless the bands are inverted, so it needn't be nearer the real one than the gap without.", "r²SCAN can choose the wrong magnetic order, or give one to a crystal that really has none."], "caution": "Some of these results are doubtful; see the notes after them.", "values": {"curie_temperature_K": null}, "structure": {"cell": {"a": 6.099, "c": 7.861}, "sites": [["Rb", "1a", 0, 0, 0], ["Rb", "2d", "1/3", "2/3", 0.3046], ["Am", "1b", 0, 0, 0.5], ["V", "2d", "1/3", "2/3", 0.7494], ["O", "2d", "1/3", "2/3", 0.959], ["O", "6i", 0.1787, 0.8213, 0.6734]], "relaxed_in": "r²SCAN", "starting_structure": "a guess, made by putting other elements into another crystal's structure, with its cell estimated from like compounds, by learned potentials and a fit to DFT's volumes"}, "ground_state": {"method": "r²SCAN", "program": "dft", "energy_above_hull_meV_per_atom": 0, "magnetic_order": "ferromagnetic", "kind_of_order_is_decided_in_this_method": false}, "notes_on_the_results": {"notes": ["Because of the f moments of Am, none of the figures below is given as a value.", "They are fitted to E = −Σ J e·e over pairs of unit vectors, so a positive J favours parallel spins. There are 2 couplings, out to 7.9 Å, which take in those of longer bonds. Of the couplings, 1 is too small to tell from none, and taken as none. The fit misses the energies by 0.00 meV per spin, where those energies span 0.75 meV per spin. The spins are Am 6.0 μB, by the orders' net moments. Spin–orbit coupling is left out, and the functional describes the f moments of Am badly, so what follows may be far from the truth.", "The chief couplings in meV, each with the first atom's number of such neighbours: Am–Am +0.19 (6 at 6.10 Å).", "All of one atom's couplings add up to: Am +1.13 meV.", "In the model this order is stable against every small turn, so no spiral, canting or other order lies lower.", "In a classical Monte Carlo (UppASD) it orders at 2.1 K, against 4.4 K in mean field. In one direction its order has next to no stiffness, since its layers or chains are hardly coupled or since couplings cancel, and a lone layer or chain of such spins never quite orders. So the Monte Carlo's figure is only an estimate: the temperature at which the order spreads across the finite sample that was simulated, or across one of its layers. Whether and where the real crystal orders would depend on its anisotropy and on quantum fluctuations, which are left out. The Curie–Weiss temperature is +4.4 K for these classical spins.", "Magnons, by UppASD's linear spin-wave theory without anisotropy: their band is 0.56 meV wide, and some spins twist almost freely, at least in one direction, so no stiffness is given for the long waves.", "The remaining notes are on the crystal's structure and ground state.", "The magnetic order is undecided, since the lowest states are too close to rank with confidence."]}, "run_times": {"this_property": ["r²SCAN single point, 6 runs (28 atoms, spin-polarised): from 27 s (50 k-points) to 1.8 min (45 k-points) on 16 vCPUs (Intel Xeon), summing to 6.0 min.", "UppASD, classical Heisenberg Monte Carlo temperature scan with the model's ground state and spin waves (1 spin and 3 couplings per cell, supercells of some thousands of spins): 18 s on 16 vCPUs (Intel Xeon).", "Together these used 1.7 vCPU-hours."]}}